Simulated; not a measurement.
{"formula": "TlMoCl5", "space_group": "P-1", "property": "effective masses", "method": {"name": "r²SCAN+U+rVV10 without spin–orbit coupling or phonons, as the bare bands' conductivity masses, averaged over each edge's carriers at 300 K", "program": "The DFT code and BoltzTraP2 26.3.1", "known_error": "We have no test on magnets, whose masses depend strongly on the functional and the U."}, "notes": ["A carrier's mass is the harmonic mean over directions.", "The distance to the next band is the least at one k-point, among the states within 0.1 eV of the edge.", "A density-of-states mass is that of one band with both spins which would hold as many carriers.", "Spin–orbit coupling on its heavy atoms can change the masses markedly.", "The moments are held in their order, which a real crystal may have lost at 300 K. Another order, even of nearly the same energy, can halve or double a heavy mass.", "These masses can depend strongly on the U, and with the same U two codes differed by a quarter in one of our tests. Real carriers in such a crystal may hop as small polarons, which are left out.", "Coordinates of k are in the reciprocal axes of the conventional cell.", "The remaining notes are on the crystal's structure and ground state.", "r²SCAN+U+rVV10 can choose the wrong magnetic order, or give one to a crystal that really has none.", "With a U, an order of the d orbitals can distort a crystal far more than it really does."], "caution": "Some of these results are doubtful; see the notes after them.", "values": {"electron_mass_mₑ": 1.5, "electron_masses_by_direction_mₑ": {"at 3° from b": 0.64, "at 6° from [10−1]": 3.0, "at 20° from [1−11]": 11}, "electron_density_of_states_mass_mₑ": 1.6, "effective_density_of_conduction_states_at_300_K_per_cm3": 5e+19, "conduction_bottom_at": "Γ", "distance_to_the_next_conduction_band_of_its_spin_eV": 0.06, "distance_to_the_conduction_bottom_of_the_other_spin_eV": 1.27, "hole_mass_mₑ": 1.8, "hole_masses_by_direction_mₑ": {"at 2° from b": 0.77, "at 26° from a": 4.1, "at 4° from [10−1]": 9.1}, "hole_density_of_states_mass_mₑ": 2.3, "effective_density_of_valence_states_at_300_K_per_cm3": 8.6e+19, "valence_top_at": "near k = (0.58, 0.51, 0.26)", "distance_to_the_next_valence_band_of_its_spin_eV": 0.01, "distance_to_the_valence_top_of_the_other_spin_eV": 0.69}, "structure": {"cell": {"a": 6.615, "b": 6.885, "c": 8.845, "alpha": 77.97, "beta": 70.95, "gamma": 73.16}, "sites": [["Tl", "2i", 0.1567, 0.5345, 0.7239], ["Mo", "1a", 0, 0, 0], ["Mo", "1f", 0.5, 0, 0.5], ["Cl", "2i", 0.1296, 0.0402, 0.6996], ["Cl", "2i", 0.2466, 0.1749, 0.0196], ["Cl", "2i", 0.2548, 0.6831, 0.0228], ["Cl", "2i", 0.3455, 0.3089, 0.3587], ["Cl", "2i", 0.3815, 0.8075, 0.3689]], "relaxed_in": "r²SCAN+U+rVV10 (U = 2.7 eV on Mo)", "starting_structure": "a calculated one from the Alexandria database"}, "ground_state": {"method": "r²SCAN+U+rVV10", "program": "dft", "energy_above_hull_meV_per_atom": 62, "magnetic_order": "ferromagnetic", "kind_of_order_is_decided_in_this_method": false}, "notes_on_the_results": {"notes": ["HSE06 puts the valence top at zone-boundary point k = (0.5, 0.5, 0.5), so the holes' masses may differ from these.", "The remaining notes are on the crystal's structure and ground state.", "The crystal's relaxation began in space group C2/c with 14 atoms in the primitive cell, and didn't keep that symmetry.", "The magnetic order is undecided, since the lowest states are too close to rank with confidence.", "The gap depends on the order: in r²SCAN+U+rVV10 and on the same k-points, another state, with opposed spins and no net moment, has a gap that is 0.39 eV wider.", "The gap in r²SCAN+U+rVV10 may be too narrow, but a U on Mo or W can also open a gap in a crystal that is really a metal."]}, "run_times": {"this_property": ["r²SCAN+U+rVV10 single point with band energies, 6 runs (14 atoms, 120 k-points, spin-polarised): from 10 s (bands at 1 k-point) to 62 s (bands at 263 k-points) on 16 vCPUs, summing to 4.4 min.", "BoltzTraP2, band interpolation and Boltzmann transport (14 atoms, 6 bands, 600 irreducible k-points): 6 s on 4 vCPUs (AMD EPYC).", "Together these used 71 vCPU-minutes."]}}